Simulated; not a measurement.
{"formula": "Hf2BiSb", "space_group": "P4mm", "property": "relaxed structure and formation energy", "method": {"name": "r²SCAN", "program": "our DFT code", "known_error": "On layered and molecular crystals in our tests, it missed measured formation enthalpies by 0.09 eV per atom on average, and without dispersion forces made volumes 4% too large. Its competing phases and elements may have used any of our builds. Put on one zero, their energies agreed within 0.13 meV per atom in nine of ten, but about one magnetic run in fifty ended in another state."}, "notes": ["The values with spin–orbit coupling rest on a further run, with no atom moved. All the others leave it out.", "The hull is built from a list of measured and predicted phases of these elements, in the same method. Most of those were relaxed by a learned potential and then loosely by DFT, which in a few left the potential's cell as it was.", "In our tests the cohesive energies of 22 transition metals missed by 0.4 eV per atom on average, and a compound carries its elements' errors in proportion.", "Without spin–orbit coupling, which lowers free atoms of Tl, Pb, Bi and Po, the cohesive energy is too high.", "The states at the Fermi level are averaged over about 0.1 eV.", "A label such as Hf1 counts that element's sites, in the structure's order."], "structure": {"cell": {"a": 3.826, "c": 6.892}, "sites": [["Hf", "1a", 0, 0, 0], ["Hf", "1b", 0.5, 0.5, 0.2682], ["Bi", "1a", 0, 0, 0.4514], ["Sb", "1b", 0.5, 0.5, 0.8392]], "relaxed_in": "r²SCAN", "before_relaxation": {"source": "a calculated one from the Alexandria database", "space_group": "P4mm", "cell": {"a": 3.863, "c": 6.589}, "sites": [["Hf", "1a", 0, 0, 0], ["Hf", "1b", 0.5, 0.5, 0.2782], ["Bi", "1a", 0, 0, 0.4714], ["Sb", "1b", 0.5, 0.5, 0.8284]]}}, "values": {"formation_energy_eV_per_atom": -0.361, "energy_above_hull_meV_per_atom": 85, "cohesive_energy_eV_per_atom": 4.75, "band_gap_eV": 0.0, "states_at_fermi_level_per_eV_per_atom": 0.58, "unenhanced_sommerfeld_coefficient_mJ_per_K2_per_mol_of_atoms": 1.37, "density_g_per_cm3": 11.32, "volume_Å3_per_atom": 25.23, "magnetic_order": "none", "formation_energy_with_spin_orbit_eV_per_atom": -0.36, "band_gap_with_spin_orbit_eV": 0.0, "states_at_fermi_level_with_spin_orbit_per_eV_per_atom": 0.59, "dimensions_of_bonding": 2, "is_polar": true, "nearest_neighbours_Å": {"Hf–Sb": 2.92, "Hf–Bi": 2.99}, "neighbours": {"Hf1": "4 Sb at 2.92 Å, 2 Bi at 3.11 and 3.78 Å and 4 Hf at 3.28 Å", "Hf2": "1 Sb at 2.96 Å, 4 Bi at 2.99 Å and 4 Hf at 3.28 Å", "Bi": "6 Hf (4 at 2.99, 1 at 3.11 and 1 at 3.78 Å)", "Sb": "5 Hf (4 at 2.92 and 1 at 2.96 Å)"}, "shortest_distances_of_other_pairs_Å": {"Bi–Sb": 3.8, "Bi–Bi": 3.83, "Sb–Sb": 3.83}, "lowest_mixture_of_other_formulas": [{"formula": "Hf3Bi2Sb", "space_group": "Cmcm", "share_of_atoms": 0.75, "formation_energy_eV_per_atom": -0.387, "structure_is_from": "our own calculations"}, {"formula": "HfSb", "space_group": "Cmcm", "share_of_atoms": 0.25, "formation_energy_eV_per_atom": -0.624, "structure_is_from": "the Materials Project"}], "energy_above_that_mixture_meV_per_atom": 85}, "repeats": [{"of": "relaxation and ground state", "report": ["VASP relaxed Hf₂BiSb again in r²SCAN, from our DFT code's structure but with its own starting spins, with VASP's own PAW files and energies of the elements. Our DFT code's values are in brackets.", "It has space group P4mm, with a = 3.822 Å (3.826 Å), c = 6.890 Å (6.892 Å), and no atom shifted by more than 0.002 Å within the cell.", "Formation energy: −0.363 eV per atom (−0.361).", "Volume: 25.16 Å³ per atom (25.23).", "Gap: 0.00 eV (0.00)."], "run_times": {"this_calculation": ["The learned potential PET-OMat, finite-difference Hessian to precondition DFT's relaxation, 2 runs (4 atoms): 8 s each on 4 vCPUs (AMD EPYC)."]}}], "notes_on_the_results": {"notes": ["DFT reaches this structure both by itself and after a learned potential has taken the relaxation's first steps. No distortion of lower symmetry was looked for, except any that an order of spins or orbitals brings, so the crystal may be unstable against one.", "The strongest bonds, judged by their lengths, form layers, and the shortest contact between those is Hf–Bi at 3.78 Å.", "The formation energy is relative to hcp Hf, rhombohedral Bi and rhombohedral Sb.", "Another structure of this formula, one built by analogy with a form of Hf₂SbP, in space group P6_3/mmc, lies 47 meV per atom above the crystal.", "No lower state came from starting with parallel or opposed spins."]}, "run_times": {"relaxation_and_ground_state": ["The learned potential PET-MAD, first guess at the structure, which DFT may not use (4 atoms): 11 s on 4 vCPUs (AMD EPYC).", "Our DFT code, r²SCAN single point, 13 runs: from 7 s (4 atoms, 100 k-points, spin-polarised) to 24 s (8 atoms, 200 k-points, spin-polarised, light settings) on 4 vCPUs (AMD EPYC), summing to 2.6 min.", "Our DFT code, r²SCAN single point (8 atoms, 192 k-points, spin-polarised, light settings): 10 s on 16 vCPUs (AMD EPYC).", "Our DFT code, r²SCAN relaxation, 4 runs (4 atoms): from 12 s (150 k-points, 5 steps) to 26 s (384 k-points, 8 steps) on 4 vCPUs (AMD EPYC), summing to 76 s.", "Our DFT code, r²SCAN relaxation (4 atoms, 2,016 k-points, 7 steps): 25 s on 16 vCPUs (AMD EPYC).", "Our DFT code, r²SCAN single point with band energies (4 atoms, 400 k-points, bands at 209 k-points): 17 s on 4 vCPUs (AMD EPYC).", "Our DFT code, r²SCAN single point with density of states (4 atoms, 2,025 k-points): 24 s on 4 vCPUs (AMD EPYC).", "Our DFT code, r²SCAN+SOC single point with density of states (4 atoms, 2,025 k-points): 24 s on 16 vCPUs (AMD EPYC).", "Together these used 35 vCPU-minutes."]}}